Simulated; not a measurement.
{"formula": "Fe3RhIr2", "space_group": "Cmmm", "property": "magnetic moments under pressure", "method": {"name": "r²SCAN, from cells of slightly less and more volume with the shape and atoms relaxed, at 0 K", "program": "dft", "known_error": "In our tests of r²SCAN on three strongly magnetic metals, the net moment's fall with pressure was within 12% of the measured one in two of them, but three times too small in YFe₂, and in 29 crystals whose d ln m/d ln V was 1 or more, another meta-GGA found no magnetic order in half, and typically differed by a factor of two in the rest."}, "notes": ["The values leave out spin–orbit coupling.", "The remaining notes are on the crystal's structure and ground state.", "r²SCAN puts the magnetic metals Cr, Fe and Co too low in energy beside many of their compounds, so one that has been made can seem unstable, most of all where that element is among its competing phases.", "r²SCAN can give a metal moments that are too large, or that the real one lacks, and can choose the wrong order."], "caution": "The crystal's structure or ground state is in some doubt; see the notes after the results.", "structure": {"cell": {"a": 4.219, "b": 12.652, "c": 2.994}, "sites": [["Fe", "2a", 0, 0, 0], ["Fe", "4i", 0, 0.3335, 0], ["Rh", "2c", 0.5, 0, 0.5], ["Ir", "4j", 0, 0.1662, 0.5]], "relaxed_in": "r²SCAN", "starting_structure": "a calculated one from the Alexandria database"}, "values": {"log_moment_slope_with_log_volume": 0.42, "hydrostatic_bulk_modulus_GPa": 243}, "ground_state": {"method": "r²SCAN", "program": "dft", "energy_above_hull_meV_per_atom": 4, "magnetic_order": "antiferromagnetic"}, "notes_on_the_results": {"notes": ["With 2% less and more volume (steps of 0.02 in ln V), and the shape and atoms relaxed, in the same magnetic order, the pressure changes by +5.09 and −4.64 GPa, which is a bulk modulus of 243 GPa. Each 1% of volume changes a by 0.34%, b by 0.34% and c by 0.32%.", "The integral of the spin density's size, which is 1.83 μB per atom, changes by −0.86% when squeezed and by +0.82% when stretched, so d ln m/d ln V is 0.42.", "The remaining notes are on the crystal's structure and ground state.", "The crystal's relaxation moved far from the starting structure."]}, "run_times": {"this_property": ["r²SCAN relaxation in a fixed cell, 6 runs (12 atoms, 540 k-points, spin-polarised): from 13 s (1 step) to 2.0 min (4 steps) on 16 vCPUs, summing to 6.2 min."]}}